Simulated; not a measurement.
{"formula": "Sr2PtAuGa4", "space_group": "Amm2", "property": "Mössbauer parameters", "of": {"nucleus": "197Au"}, "method": {"name": "r²SCAN", "program": "dft", "known_error": "Those of linear gold(I) were 11 to 38% too small, and those of square-planar gold(III) up to 1.9 mm/s off, most of all where the measured one is near zero."}, "notes": ["Spin–orbit coupling is left out, which can move the gradients at and beside Pt and Au. In our tests it moved some heavy elements' by next to nothing, and Bi's in Bi₂Se₃ by over half.", "Where the asymmetry is near 1, the signs and Vzz's axis say little.", "The line was fitted to shifts from −1.47 to +2.45 mm/s, so one outside that range may be further off."], "values": {"sites": {"Au": {"isomer_shift_mm_per_s": null, "quadrupole_splitting_mm_per_s": -1.3, "Vzz_1e21_V_per_m2": -10.8, "asymmetry": 0.93, "Vzz_axis": "along b"}}}, "structure": {"cell": {"a": 7.247, "b": 4.263, "c": 11.407}, "sites": [["Sr", "2a", 0, 0, 0], ["Sr", "2b", 0.5, 0, 0.1163], ["Pt", "2a", 0, 0, 0.2753], ["Au", "2b", 0.5, 0, 0.838], ["Ga", "4c", 0.1856, 0, 0.7192], ["Ga", "4c", 0.3021, 0, 0.3961]], "relaxed_in": "r²SCAN", "starting_structure": "a calculated one from the Open Quantum Materials Database"}, "ground_state": {"method": "r²SCAN", "program": "dft", "energy_above_hull_meV_per_atom": 57, "magnetic_order": "none"}, "notes_on_the_results": {"notes": ["The parameters are for atoms at rest. Velocities are for the γ ray of 77.3 keV. The splitting has the sign of eQVzz, for the ground level's tabulated quadrupole moment Q of +547 mb (Stone, IAEA, INDC(NDS)-0833, 2021).", "At Au the isomer shift comes out as +4.61 mm/s.", "By Löwdin's projections in the DFT code, Au's d orbitals hold 9.52 electrons, and dxy + dx²−y² − (dxz + dyz)/2 − dz² is +0.01, with z along the axis of Vzz. These counts move charge from anions to cations, so they compare only between sites with like neighbours, and to about 0.03 electron. A positive imbalance makes Vzz more positive, but uneven p orbitals, which aren't counted, often outweigh it.", "The isomer shift is against a source in Pt, from the density at the nucleus by a straight line that is fitted to the measured shifts of 12 sites. It misses those by nearly a fifth of their range, so the shift isn't given as a value."]}, "run_times": {"this_property": ["r²SCAN single point with electric field gradients (8 atoms, 2,240 k-points): 1.8 min on 4 vCPUs (Intel Xeon).", "r²SCAN single point with electric field gradients on a coarser k-mesh as a check (8 atoms, 1,120 k-points): 97 s on 4 vCPUs (Intel Xeon).", "r²SCAN single point (8 atoms, 540 k-points): 58 s on 4 vCPUs (AMD EPYC).", "Together these used 17 vCPU-minutes."]}}